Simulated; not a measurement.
{"formula": "Sr2CaAu", "space_group": "Cmcm", "property": "electric field gradients and quadrupole couplings", "method": {"name": "r²SCAN", "program": "dft", "known_error": "These runs use's own PAW data, which differ from the ground state's."}, "notes": ["The gradients are for atoms at rest. Vzz is the tensor's principal value of largest size. A coupling is the size of eQVzz/h, for the isotope's tabulated quadrupole moment Q (Stone, IAEA, INDC(NDS)-0833, 2021).", "Spin–orbit coupling is left out, which can move the gradients at and beside Au. In our tests it moved some heavy elements' by next to nothing, and Bi's in Bi₂Se₃ by over half."], "caution": "Some of these results are doubtful; see the notes after them.", "structure": {"cell": {"a": 4.222, "b": 14.047, "c": 10.41}, "sites": [["Sr", "8f", 0, 0.1425, 0.0683], ["Ca", "4c", 0, 0.4122, 0.25], ["Au", "4c", 0, 0.76, 0.25]], "relaxed_in": "r²SCAN", "starting_structure": "a calculated one from the Alexandria database"}, "values": {"sites": {"Sr": {"Vzz_1e21_V_per_m2": 1.62, "asymmetry": 0.45, "isotope": "87Sr", "quadrupole_coupling_size_MHz": 12.0, "highest_NQR_line_MHz": 1.96}, "Ca": {"Vzz_1e21_V_per_m2": 1.98, "asymmetry": 0.44, "isotope": "43Ca", "quadrupole_coupling_size_MHz": 1.95, "highest_NQR_line_MHz": 0.41}, "Au": {"Vzz_1e21_V_per_m2": -11.6, "asymmetry": 0.99, "isotope": "197Au", "quadrupole_coupling_size_MHz": 153, "highest_NQR_line_MHz": 88.3}}}, "ground_state": {"method": "r²SCAN", "program": "dft", "energy_above_hull_meV_per_atom": null, "magnetic_order": null}, "notes_on_the_results": {"notes": ["By Löwdin's projections in the DFT code, Au's d orbitals hold 9.68 electrons, and dxy + dx²−y² − (dxz + dyz)/2 − dz² is 0.00, with z along the axis of Vzz. These counts move charge from anions to cations, so they compare only between sites with like neighbours, and to about 0.03 electron. A positive imbalance makes Vzz more positive, but uneven p orbitals, which aren't counted, often outweigh it.", "The gradient at Au is less sure than the known error says. Those of linear gold(I) were 11 to 38% too small, and those of square-planar gold(III) up to 1.9 mm/s off, most of all where the measured one is near zero.", "At Sr and Ca, a coarser mesh of k-points may change the gradient by up to a quarter, or by 0.04 × 10²¹ V/m² where it is small.", "Where the asymmetry is near 1, Vzz's sign and axis say little.", "The remaining notes are on the crystal's structure and ground state.", "We don't give the energy above the hull, which is in doubt."]}, "run_times": {"this_property": ["r²SCAN single point with electric field gradients (8 atoms, 1,280 k-points): 1.8 min on 4 vCPUs (Intel Xeon).", "r²SCAN single point with electric field gradients on a coarser k-mesh as a check (8 atoms, 600 k-points): 74 s on 4 vCPUs (Intel Xeon).", "r²SCAN single point (8 atoms, 288 k-points): 32 s on 4 vCPUs (AMD EPYC).", "Together these used 14 vCPU-minutes."]}}